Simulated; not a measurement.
{"formula": "Mg2InVN4", "space_group": "Pmn2_1", "property": "elastic stiffness", "method": {"name": "r²SCAN, from the stresses under strains of about 1% with the atoms relaxed, at 0 K", "program": "dft", "known_error": "In our tests of r²SCAN on semiconductors and insulators without moments, the bulk modulus was typically 6% from the measured one (167 crystals), and the shear modulus 4%, mostly too high (57)."}, "notes": ["The constants are the independent ones, in Voigt's notation, with x along a and y in the plane of a and b.", "The first three moduli are a polycrystal's, as Hill's means of Reuss's and Voigt's bounds, and they give the sound speeds and the Debye temperature. The hydrostatic bulk modulus is a single crystal's, in the limit of zero pressure. The minimum conductivity is Cahill's estimate of what vibrations alone would carry in the same solid fully disordered, at high temperature, and isn't the crystal's.", "An elastically stable crystal can still have unstable vibrations.", "The remaining notes are on the crystal's structure and ground state.", "The gap in r²SCAN is typically 20 to 30% too narrow, by our tests."], "structure": {"cell": {"a": 6.659, "b": 5.797, "c": 5.313}, "sites": [["Mg", "4b", 0.2481, 0.1677, 0], ["In", "2a", 0, 0.3444, 0.4987], ["V", "2a", 0, 0.6735, 0.9933], ["N", "2a", 0, 0.3722, 0.0898], ["N", "2a", 0, 0.6846, 0.6562], ["N", "4b", 0.2236, 0.8234, 0.1064]], "relaxed_in": "r²SCAN", "starting_structure": "a calculated one from the Alexandria database"}, "values": {"bulk_modulus_GPa": 143, "shear_modulus_GPa": 62.8, "young_modulus_GPa": 164, "poisson_ratio": 0.31, "elastically_stable": true, "elastic_constants_GPa": {"C11": 239, "C12": 111, "C13": 102, "C22": 229, "C23": 93.4, "C33": 212, "C44": 63.1, "C55": 66.9, "C66": 59.8}, "density_g_per_cm3": 4.38, "hydrostatic_bulk_modulus_GPa": 143, "bulk_modulus_bounds_GPa": [143, 144], "shear_modulus_bounds_GPa": [62.7, 62.9], "universal_anisotropy_index": 0.02, "bulk_over_shear_modulus": 2.28, "young_moduli_along_x_y_z_GPa": [167, 165, 156], "linear_compressibilities_along_x_y_z_per_TPa": [1.94, 2.3, 2.77], "longitudinal_sound_speed_km_per_s": 7.2, "transverse_sound_speed_km_per_s": 3.79, "mean_sound_speed_km_per_s": 4.23, "debye_temperature_K": 539, "minimum_lattice_thermal_conductivity_W_per_m_K": 1.5}, "ground_state": {"method": "r²SCAN", "program": "dft", "energy_above_hull_meV_per_atom": 10, "magnetic_order": "none"}, "run_times": {"this_property": ["r²SCAN relaxation in a fixed cell for the elastic constants, 7 runs (16 atoms, 96 k-points): from 12 s (3 steps) to 20 s (5 steps) on 16 vCPUs (AMD EPYC), summing to 1.9 min."]}}